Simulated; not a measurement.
{"material": "amorphous SiO₂/largely crystalline HfO₂ with an oxide layer of 75% Ga and 25% Sn", "family": "dipole layers between amorphous silica and largely crystalline hafnia", "design": {"dopant": "Ga", "codopant": "Sn", "share": 25}, "added_cations_1e14_per_cm2": {"Ga": 5.44, "Sn": 1.81}, "method": "Learned potentials made this structure. NEP89 quenched the two films, and PET-MAD relaxed them, and then, with every mass set to 25 u, melted the middle of the stack at 5000 K, held it at 3200 K for 4.5 ps, cooled it to 1400 K in 9 ps and then to 100 K, and relaxed it. r²SCAN at 500 eV (PAW, Γ point, dipole correction) then relaxed it for up to 12 steps, towards 0.12 eV/Å. Atoms tagged 0 stayed where the potentials put them, and those tagged 2 moved as one body. The undoped stacks' and crystalline oxides' values were calculated beforehand in the DFT code, with the same PAW files. A threshold shift is the vacuum step of a blank, which is the same stack with a layer of HfO₂, less this stack's.", "check_against_measurements": "This method missed its check: for six elements, differences between mean shifts were 0.32 V off, where 0.25 was allowed and predicting no change gives 0.44. That supports a large change's direction, and not its size. The other quantities are unchecked. No measured shift was compared for Ga. No measured shift was compared for Sn.", "limits": "There is no silicon channel, gate metal or fixed charge, and the layer was put at the interface by hand. The potentials have no explicit long-range electrostatics. PET-MAD's energies favour large dipoles more than r²SCAN's do, so it probably exaggerates differences between layers. The slab's free faces can set its gap. The melt's height is fixed by an assumed volume for each oxide, which the added thickness mostly repeats.", "note": "This is one small glass. Its step scatters from glass to glass by 0.6 to 1.2 V, depending on the layer, so only the mean of many is a prediction. A state's shares are as the DFT code divides it among the atoms, and another division would give other shares.", "zero_of_the_shifts": "The blank only adds HfO₂ to HfO₂, which should shift nothing, yet its vacuum step lies 0.26 ± 0.05 V from that of the stack with no layer, for an unknown cause. So the zero of these shifts is unsure by about that much, and those from the blank were mostly more negative than the measured ones.", "threshold_shift_of_all_cells_V": {"mean": 0.078, "standard_error": 0.067, "cells": 119, "mean_from_the_stack_with_no_layer": 0.344}, "r2SCAN": {"vacuum_step_hafnia_less_silica_eV": -2.105, "slab_gap_eV": 1.956, "highest_filled_state_shares": {"O": 0.95, "Si": 0.04, "Hf": 0.0, "Ga": 0.0, "Sn": 0.0}, "lowest_empty_state_shares": {"O": 0.53, "Si": 0.01, "Hf": 0.02, "Ga": 0.09, "Sn": 0.35}, "threshold_shift_V": 0.314, "largest_force_left_eV_per_angstrom": 4.02, "dopants": {"Ga": {"effective_coordination_number": 3.84, "oxygen_bond_angstrom": 1.873, "share_of_its_oxygens_on_Si": 0.35, "share_of_its_oxygens_on_Hf": 0.5}, "Sn": {"effective_coordination_number": 4.76, "oxygen_bond_angstrom": 2.055, "share_of_its_oxygens_on_Si": 0.0, "share_of_its_oxygens_on_Hf": 0.8}}, "Si_O_Si_bridges": 43, "oxygens_on_one_Si": 10, "O_O_bonds": 0}, "structure_from_the_learned_potentials": {"cell_angstrom": [10.5, 10.5, 29.0], "elements": "O O Si O Si O Si O O O O Si O Si O O Si O O O O O O Si O O O O Si O O O Si Si Si O O Si O O Si O Si O O Si Si O O Si O Si Si O Si Si O O O O O O O O O O O Si O O Si Si Hf O O Hf O Hf Hf O O O O O O Hf O Hf O O O O O Hf Hf O Hf Hf O O Hf Hf O O Hf Hf Hf O O Hf O Hf O O O O O O Hf Hf O O O Hf O Hf O O O O O O O O O O O O Hf O O O Hf Hf Ga Ga O O O O Sn O O Sn Ga O O Ga O Ga O O O Ga O", "tags": "111000110001001010101111110011110111101001001100010100001011100110110101222222112212222211212222122111211211212111222212121211211121111121121121111111111111111111111", "positions_angstrom": [[6.382, 2.125, 10.41], [3.361, 5.883, 10.056], [0.174, 5.653, 12.194], [10.055, 2.446, 9.174], [4.059, 4.326, 6.224], [10.076, 6.903, 8.016], [2.512, 6.938, 10.938], [8.254, 0.343, 15.57], [9.13, 8.247, 6.138], [6.52, 6.773, 7.979], [8.006, 0.011, 6.07], [4.604, 9.032, 10.711], [5.602, 4.932, 6.158], [1.937, 6.441, 5.916], [1.364, 7.52, 9.936], [5.473, 0.71, 6.807], [6.75, 5.06, 12.485], [7.048, 4.171, 8.211], [10.421, 5.183, 13.692], [9.766, 10.467, 7.922], [8.994, 0.348, 10.359], [5.616, 7.948, 10.124], [3.939, 9.723, 9.398], [3.025, 0.538, 9.518], [4.698, 3.752, 9.694], [9.76, 6.92, 11.797], [3.003, 5.303, 5.378], [2.064, 6.485, 7.542], [8.691, 0.032, 11.912], [7.473, 0.96, 12.418], [1.903, 3.718, 9.527], [7.785, 4.193, 13.346], [3.913, 1.186, 6.651], [8.3, 7.514, 11.547], [6.301, 3.649, 9.735], [5.376, 10.213, 11.5], [1.738, 6.159, 12.117], [9.46, 9.825, 6.432], [6.841, 4.636, 10.893], [7.665, 1.368, 8.264], [1.809, 9.397, 6.174], [8.097, 7.646, 9.93], [6.841, 5.403, 7.156], [6.835, 9.361, 8.183], [8.234, 9.005, 12.137], [0.525, 3.263, 10.269], [6.793, 7.977, 9.038], [0.389, 10.054, 5.648], [3.007, 0.001, 5.941], [5.33, 2.081, 16.662], [3.948, 2.685, 5.932], [3.329, 4.466, 9.281], [1.074, 7.456, 8.377], [0.328, 6.162, 5.611], [9.141, 1.09, 8.938], [9.542, 6.713, 6.489], [0.964, 0.731, 15.799], [3.537, 4.511, 7.705], [3.437, 1.552, 10.751], [3.143, 3.013, 14.695], [10.369, 4.557, 10.981], [3.166, 1.264, 8.096], [1.465, 8.93, 7.737], [0.953, 2.341, 11.547], [3.461, 8.153, 11.483], [2.218, 7.992, 5.412], [9.949, 0.343, 12.864], [6.009, 1.234, 11.76], [8.254, 5.712, 6.376], [1.625, 0.143, 10.324], [6.946, 0.243, 7.313], [2.051, 1.154, 11.604], [9.832, 8.885, 23.184], [2.828, 2.388, 21.616], [8.077, 4.792, 23.611], [8.08, 0.978, 22.096], [9.826, 2.39, 21.613], [4.579, 0.978, 22.099], [1.087, 5.107, 18.514], [9.831, 4.014, 18.032], [2.828, 7.636, 21.599], [1.08, 10.03, 23.616], [4.601, 8.941, 19.767], [8.083, 10.034, 23.617], [9.83, 5.108, 21.796], [6.33, 8.887, 23.188], [6.328, 10.362, 21.807], [1.081, 6.223, 22.079], [10.07, 2.919, 15.067], [9.965, 6.573, 17.956], [4.576, 10.033, 23.622], [4.75, 6.378, 19.836], [9.835, 7.636, 21.596], [2.83, 3.641, 23.197], [6.329, 3.644, 23.192], [8.077, 2.348, 23.568], [2.803, 2.495, 19.442], [9.828, 3.642, 23.195], [9.831, 10.362, 21.8], [4.55, 0.798, 15.832], [8.104, 10.104, 17.402], [8.108, 5.114, 18.285], [4.581, 2.346, 23.572], [10.108, 9.264, 17.361], [6.247, 7.935, 19.366], [1.08, 0.977, 22.095], [9.778, 2.488, 19.47], [1.062, 6.542, 20.001], [1.08, 7.587, 23.555], [1.002, 0.115, 17.984], [1.08, 4.786, 23.612], [1.505, 2.907, 15.902], [1.806, 2.075, 17.697], [4.288, 2.843, 17.668], [6.33, 5.109, 21.791], [8.082, 7.594, 23.55], [6.325, 2.389, 21.612], [2.831, 5.106, 21.798], [4.578, 5.194, 18.066], [8.08, 6.227, 22.077], [9.598, 1.068, 18.022], [4.581, 4.79, 23.613], [8.13, 3.644, 19.768], [2.829, 8.884, 23.187], [2.887, 9.695, 17.891], [9.841, 0.954, 14.729], [1.075, 2.343, 23.569], [8.132, 6.429, 19.896], [6.364, 6.576, 17.759], [2.836, 6.77, 17.945], [6.332, 7.639, 21.598], [4.585, 1.576, 19.997], [1.156, 1.115, 19.904], [2.436, 0.699, 13.096], [5.829, 3.121, 15.55], [7.996, 1.162, 20.015], [4.583, 7.593, 23.55], [8.339, 8.178, 16.151], [6.468, 2.355, 19.493], [2.83, 10.361, 21.803], [0.961, 3.621, 19.874], [4.137, 5.485, 16.011], [4.58, 6.225, 22.078], [2.838, 8.11, 19.469], [9.026, 4.465, 14.634], [4.664, 4.25, 14.692], [6.141, 9.285, 17.601], [1.538, 4.693, 16.593], [4.199, 8.224, 15.704], [5.274, 5.005, 13.168], [9.835, 7.865, 19.54], [0.988, 9.049, 19.497], [5.136, 1.925, 12.917], [6.759, 6.961, 15.684], [2.861, 7.011, 16.051], [1.179, 7.453, 15.535], [7.211, 6.646, 12.387], [3.855, 1.381, 14.056], [8.145, 8.922, 19.221], [4.444, 9.607, 16.842], [8.21, 5.303, 16.091], [6.532, 1.44, 17.6], [6.264, 4.164, 18.436], [10.128, 7.663, 16.389], [3.049, 4.455, 19.094]]}, "structure_after_r2SCAN": {"cell_angstrom": [10.5, 10.5, 29.0], "elements": "O O Si O Si O Si O O O O Si O Si O O Si O O O O O O Si O O O O Si O O O Si Si Si O O Si O O Si O Si O O Si Si O O Si O Si Si O Si Si O O O O O O O O O O O Si O O Si Si Hf O O Hf O Hf Hf O O O O O O Hf O Hf O O O O O Hf Hf O Hf Hf O O Hf Hf O O Hf Hf Hf O O Hf O Hf O O O O O O Hf Hf O O O Hf O Hf O O O O O O O O O O O O Hf O O O Hf Hf Ga Ga O O O O Sn O O Sn Ga O O Ga O Ga O O O Ga O", "tags": "111000110001001010101111110011110111101001001100010100001011100110110101222222112212222211212222122111211211212111222212121211211121111121121121111111111111111111111", "positions_angstrom": [[6.472, 2.237, 10.398], [3.376, 5.886, 10.048], [0.195, 5.648, 12.156], [10.055, 2.446, 9.174], [4.059, 4.326, 6.224], [10.076, 6.903, 8.016], [2.533, 6.944, 10.924], [7.966, 0.543, 15.42], [9.13, 8.247, 6.138], [6.52, 6.773, 7.979], [8.006, 0.011, 6.07], [4.6, 9.06, 10.7], [5.602, 4.932, 6.158], [1.937, 6.441, 5.916], [1.362, 7.511, 9.944], [5.473, 0.71, 6.807], [6.694, 5.193, 12.231], [7.048, 4.171, 8.211], [10.477, 5.036, 13.646], [9.766, 10.467, 7.922], [9.015, 0.406, 10.392], [5.634, 7.982, 10.142], [3.891, 9.678, 9.38], [2.968, 0.487, 9.465], [4.685, 3.725, 9.697], [9.743, 6.928, 11.895], [3.003, 5.303, 5.378], [2.064, 6.485, 7.542], [8.66, 0.1, 11.932], [7.427, 1.014, 12.413], [1.898, 3.735, 9.533], [7.672, 4.203, 13.02], [3.913, 1.186, 6.651], [8.314, 7.581, 11.546], [6.293, 3.71, 9.666], [5.36, 10.294, 11.435], [1.754, 6.159, 12.112], [9.46, 9.825, 6.432], [6.83, 4.877, 10.653], [7.665, 1.368, 8.264], [1.809, 9.397, 6.174], [8.108, 7.64, 9.931], [6.841, 5.403, 7.156], [6.835, 9.361, 8.183], [8.196, 9.071, 12.092], [0.511, 3.278, 10.241], [6.793, 7.977, 9.038], [0.389, 10.054, 5.648], [3.007, 0.001, 5.941], [5.369, 2.263, 16.217], [3.948, 2.685, 5.932], [3.328, 4.463, 9.276], [1.074, 7.456, 8.377], [0.328, 6.162, 5.611], [9.141, 1.09, 8.938], [9.542, 6.713, 6.489], [1.354, 1.122, 15.334], [3.537, 4.511, 7.705], [3.348, 1.526, 10.681], [3.068, 3.157, 14.276], [10.363, 4.592, 10.937], [3.166, 1.264, 8.096], [1.465, 8.93, 7.737], [0.899, 2.331, 11.524], [3.48, 8.155, 11.49], [2.218, 7.992, 5.412], [9.892, 0.317, 12.958], [6.012, 1.317, 11.686], [8.254, 5.712, 6.376], [1.532, 0.117, 10.214], [6.946, 0.243, 7.313], [1.952, 1.109, 11.487], [9.991, 9.157, 22.617], [2.987, 2.66, 21.048], [8.236, 5.064, 23.044], [8.239, 1.249, 21.529], [9.985, 2.662, 21.045], [4.738, 1.249, 21.532], [1.269, 5.427, 17.923], [10.034, 4.364, 17.42], [2.987, 7.907, 21.032], [1.239, 10.301, 23.049], [4.725, 9.234, 19.224], [8.242, 10.306, 23.05], [9.989, 5.38, 21.229], [6.489, 9.158, 22.621], [6.487, 10.634, 21.24], [1.24, 6.495, 21.512], [9.842, 2.846, 14.867], [10.086, 6.97, 17.252], [4.735, 10.305, 23.054], [4.909, 6.675, 19.289], [9.994, 7.908, 21.029], [2.989, 3.913, 22.63], [6.488, 3.916, 22.625], [8.236, 2.62, 23.001], [2.933, 2.813, 18.91], [9.987, 3.914, 22.627], [9.99, 10.634, 21.233], [4.612, 0.955, 15.462], [8.08, 10.777, 17.347], [8.238, 5.369, 17.744], [4.74, 2.618, 23.005], [10.19, 9.872, 16.152], [6.363, 8.209, 18.883], [1.239, 1.248, 21.527], [10.049, 2.829, 18.891], [1.214, 6.863, 19.396], [1.238, 7.859, 22.988], [1.241, 0.44, 17.276], [1.239, 5.058, 23.045], [1.342, 3.288, 15.34], [1.798, 2.589, 17.196], [4.388, 3.1, 17.224], [6.489, 5.381, 21.224], [8.241, 7.865, 22.983], [6.484, 2.66, 21.045], [2.99, 5.378, 21.231], [4.704, 5.455, 17.535], [8.239, 6.498, 21.51], [9.83, 1.436, 17.395], [4.74, 5.062, 23.046], [8.345, 3.873, 19.166], [2.988, 9.156, 22.62], [3.092, 9.897, 17.251], [9.828, 0.761, 14.852], [1.234, 2.615, 23.002], [8.317, 6.692, 19.334], [6.534, 6.858, 17.268], [3.096, 7.076, 17.357], [6.491, 7.911, 21.031], [4.718, 1.853, 19.468], [1.328, 1.394, 19.322], [2.394, 0.556, 12.922], [5.899, 3.281, 15.126], [8.092, 1.372, 19.309], [4.742, 7.864, 22.983], [8.578, 8.103, 14.829], [6.55, 2.71, 18.989], [2.988, 10.632, 21.236], [1.108, 4.0, 19.374], [4.366, 5.638, 15.476], [4.739, 6.497, 21.51], [2.971, 8.409, 18.872], [8.864, 4.39, 14.332], [4.652, 4.221, 14.178], [6.354, 9.466, 17.15], [1.814, 5.126, 16.005], [4.881, 8.184, 15.234], [5.169, 5.163, 12.766], [9.98, 8.054, 18.985], [1.03, 9.294, 18.637], [5.062, 2.06, 12.754], [6.807, 7.369, 15.338], [2.948, 6.913, 15.446], [1.473, 7.827, 14.979], [7.181, 6.763, 12.419], [3.714, 1.439, 13.77], [8.379, 9.165, 18.624], [4.709, 9.741, 16.325], [7.962, 5.473, 15.631], [6.547, 1.688, 17.212], [6.379, 4.485, 18.01], [10.282, 8.015, 15.631], [3.18, 4.785, 18.572]]}, "run_times": ["melt and quench of 2 cells with the learned potential PET-MAD, 64 runs (165 atoms): 4,170 to 7,216 s each on 4 vCPUs (AMD EPYC).", "r²SCAN relaxation, 128 runs (165 atoms): 129 to 1,462 s each on 16 vCPUs (AMD EPYC, Intel Xeon).", "HSE06 single point, 4 runs (165 atoms): 573 to 1,313 s each on 16 vCPUs (AMD EPYC, Intel Xeon)."]}